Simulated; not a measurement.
{"formula": "Cs2CN2", "space_group": "Immm", "property": "effective masses", "method": {"name": "r²SCAN+rVV10 without spin–orbit coupling or phonons, as the bare bands' conductivity masses, averaged over each edge's carriers at 300 K", "program": "The DFT code and BoltzTraP2 26.3.1", "known_error": "In our tests against HSE06 with spin–orbit coupling, r²SCAN's mean masses were 8% off for the electrons of 12 semiconductors and 13% off for the holes of nine, which were mostly too light."}, "notes": ["A carrier's mass is the harmonic mean over directions.", "The distance to the next band is the least at one k-point, among the states within 0.1 eV of the edge.", "The remaining notes are on the crystal's structure and ground state.", "The gap in r²SCAN+rVV10 is typically 20 to 30% too narrow, by our tests."], "values": {"electron_mass_mₑ": 0.6, "electron_masses_by_direction_mₑ": {"along a": 0.48, "along b": 0.66, "along c": 0.69}, "electron_density_of_states_mass_mₑ": 0.59, "effective_density_of_conduction_states_at_300_K_per_cm3": 1.1e+19, "conduction_bottom_at": "Γ", "distance_to_the_next_conduction_band_eV": 1.36, "hole_mass_mₑ": 1.9, "hole_masses_by_direction_mₑ": {"along b": 1.3, "along c": 2.1, "along a": 3.1}, "hole_density_of_states_mass_mₑ": 1.9, "effective_density_of_valence_states_at_300_K_per_cm3": 6.8e+19, "valence_top_at": "Γ", "distance_to_the_next_valence_band_eV": 0.39}, "structure": {"cell": {"a": 4.789, "b": 7.072, "c": 8.084}, "sites": [["Cs", "4i", 0, 0, 0.2498], ["C", "2b", 0, 0.5, 0.5], ["N", "4h", 0, 0.3255, 0.5]], "relaxed_in": "r²SCAN+rVV10", "starting_structure": "a calculated one from the Alexandria database"}, "ground_state": {"method": "r²SCAN+rVV10", "program": "dft", "energy_above_hull_meV_per_atom": 15, "magnetic_order": "none"}, "notes_on_the_results": {"notes": ["The remaining notes are on the crystal's structure and ground state.", "The crystal lies 15 meV per atom above another structure of this formula, one built by analogy with a form of Rb₂CN₂, in space group C2/m."]}, "run_times": {"this_property": ["r²SCAN+rVV10 single point with band energies, 3 runs (5 atoms, 75 k-points): from 5 s (bands at 71 k-points) to 7 s (bands at 93 k-points) on 4 vCPUs, summing to 19 s.", "r²SCAN+rVV10 single point with band energies, 2 runs (5 atoms, 75 k-points, bands at 320 k-points): 5 s each on 16 vCPUs (AMD EPYC).", "BoltzTraP2, band interpolation and Boltzmann transport (5 atoms, 3 bands, 245 irreducible k-points): 5 s on 4 vCPUs (AMD EPYC).", "Together these used 4.3 vCPU-minutes."]}}